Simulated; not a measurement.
{"formula": "Ba2NpZrO6", "space_group": "C2/m", "property": "magnetic ground state among collinear orders", "method": {"name": "r²SCAN", "program": "dft", "known_error": "On compounds of Ce, Yb and the actinides in our tests, it told rightly whether a magnet has a net moment or is an antiferromagnet in 29 of 41, and gave moments to 30 of 43 that have no magnetic order."}, "notes": ["The moments are spins alone, and a site's is that within a sphere whose radius is about 0.4 of its atom's shortest bond.", "The values with spin–orbit coupling rest on a further run, with no atom moved and the spins started along c. All the others leave it out. A small change in an actinide's spin doesn't show that the coupling matters little.", "A partly filled 5f shell has several states in r²SCAN, and a calculation can end in one that is up to 0.1 eV per atom above the lowest, with another gap and another ranking of the magnetic orders.", "The moments on neptunium are the spins alone, without the orbital moment, which opposes the spin and is usually as large or larger. The real moments on neptunium, and their order, may be quite different, or they may vanish.", "r²SCAN puts the filled 5f levels of neptunium too high and the empty ones too low, so the real gap may be much wider than r²SCAN's, as it was by 1.5 to 2 eV in our tests of three dioxides."], "caution": "Some of these results are doubtful; see the notes after them.", "values": {"magnetic_order": "antiferromagnetic", "kind_of_order_is_decided_in_this_method": true, "net_moment_μB_per_formula_unit": 0.0, "site_moments_μB": {"Np": [2.58, -2.58]}, "with_spin_orbit": {"sizes_of_spin_moments_μB": {"Np": 2.44}}, "without_it_on_the_same_k_points": {"sizes_of_spin_moments_μB": {"Np": 2.58}}, "list_of_orders": [{"order": "the ground state's order (spins opposed in 2/5 of the Np–Np pairs at 6.08 Å and all at 6.12 Å)", "energy_meV_per_magnetic_atom": -1.4}, {"order": "spins opposed in 3/5 of the Np–Np pairs at 6.08 Å and none at 6.12 Å", "energy_meV_per_magnetic_atom": -1.3}, {"order": "spins opposed in 3/5 of the Np–Np pairs at 6.08 Å and all at 6.12 Å", "energy_meV_per_magnetic_atom": -0.8}, {"order": "spins opposed in 4/5 of the Np–Np pairs at 6.08 Å and none at 6.12 Å", "energy_meV_per_magnetic_atom": -0.2}, {"order": "parallel spins", "energy_meV_per_magnetic_atom": 0}]}, "structure": {"cell": {"a": 10.516, "b": 6.078, "c": 6.117, "beta": 125.42}, "sites": [["Ba", "4i", 0.2494, 0, 0.7455], ["Np", "2a", 0, 0, 0], ["Zr", "2d", 0, 0.5, 0.5], ["O", "4i", 0.2575, 0, 0.1976], ["O", "8j", 0.0319, 0.2565, 0.29]], "relaxed_in": "r²SCAN", "starting_structure": "a calculated one from the Open Quantum Materials Database"}, "ground_state": {"method": "r²SCAN", "program": "dft", "energy_above_hull_meV_per_atom": 11}, "notes_on_the_results": {"notes": ["By their coarse meshes of k-points, the list's energies can be several meV off.", "The crystal's relaxation began in space group P-1 with 10 atoms in the primitive cell, and ended within 0.03 Å of the higher symmetry of space group C2/m.", "Spins are opposed in 2/5 of the Np–Np pairs at 6.08 Å and in all at 6.12 Å. The spins form alternating (001) layers, 5.0 Å apart. With its spins parallel, the net moment is 3.00 μB per formula unit, which counts the spin outside the spheres too.", "This is the lowest state found from seven collinear starts. The list's distances and energies, per Np, are from rougher runs with fewer k-points, on the structure relaxed from parallel spins. With the two compared states relaxed and with the full k-points, this state lies 1.2 meV per Np below parallel spins. The list leaves out the state without moments, which lies at +2011."]}}